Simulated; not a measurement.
{"formula": "Sc(OH)Br2·5H2O", "space_group": "P-1", "property": "Bader charges", "method": {"name": "r²SCAN+rVV10, with Bader's analysis of the density", "program": "our DFT code", "known_error": "In our tests on over 100 crystals, our DFT code's and VASP's mean charges of an element differed by 0.01 e in the median, and by about 0.3 e at most, in perchlorates, where our DFT code's match a calculation with all the electrons."}, "notes": ["A Bader charge is not an oxidation state: in a salt it's usually smaller, and in an alloy it also counts how the atoms share the space.", "Our own script averages the atoms' charges, and gives any maximum of the density on a bond between two like atoms of a non-metal or metalloid to those atoms.", "The remaining notes are on the crystal's structure and ground state.", "In a crystal of molecules, the gap in r²SCAN+rVV10 was typically 35 to 45% narrower than by G₀W₀ in our tests."], "values": {"mean_charges_e": {"Sc": 2.21, "O": -1.25, "H": 0.61, "Br": -0.71}, "mean_basin_volumes_Å3": {"Sc": 8.4, "O": 17.5, "H": 2.2, "Br": 39.8}}, "structure": {"cell": {"a": 7.213, "b": 8.293, "c": 8.645, "alpha": 94.16, "beta": 114.64, "gamma": 102.91}, "sites": [["Sc", "2i", 0.1273, 0.1591, 0.1733], ["O", "2i", 0.0269, 0.8998, 0.0929], ["O", "2i", 0.0513, 0.9189, 0.6829], ["O", "2i", 0.0494, 0.6511, 0.8882], ["O", "2i", 0.2953, 0.3572, 0.41], ["O", "2i", 0.3709, 0.3275, 0.1223], ["O", "2i", 0.4037, 0.083, 0.3417], ["H", "2i", 0.0359, 0.5541, 0.8092], ["H", "2i", 0.0455, 0.8223, 0.1739], ["H", "2i", 0.0689, 0.8424, 0.6013], ["H", "2i", 0.1586, 0.0261, 0.7125], ["H", "2i", 0.1875, 0.6762, 0.9892], ["H", "2i", 0.2563, 0.4609, 0.4265], ["H", "2i", 0.3477, 0.3234, 0.5231], ["H", "2i", 0.3849, 0.3068, 0.0155], ["H", "2i", 0.4265, 0.4484, 0.1664], ["H", "2i", 0.4239, 0.9756, 0.3096], ["H", "2i", 0.4545, 0.8392, 0.5877], ["Br", "2i", 0.1169, 0.6826, 0.4084], ["Br", "2i", 0.4691, 0.2522, 0.7923]], "relaxed_in": "r²SCAN+rVV10", "starting_structure": "a measured one from the Crystallography Open Database"}, "ground_state": {"method": "r²SCAN+rVV10", "program": "our DFT code", "energy_above_hull_meV_per_atom": 0, "magnetic_order": "none"}, "notes_on_the_results": {"notes": ["The basins leave out 4% of the cell, where the density is under 0.001 electrons per bohr³."]}, "run_times": {"this_property": ["Our DFT code, r²SCAN+rVV10 single point with Bader charges (40 atoms, 96 k-points): 25 s on 16 vCPUs (AMD EPYC)."]}}